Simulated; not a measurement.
{"formula": "TiIr2Cu", "space_group": "P4/mmm", "property": "Bader charges", "method": {"name": "r²SCAN, with Bader's analysis of the density", "program": "our DFT code", "known_error": "In our tests on over 100 crystals, our DFT code's and VASP's mean charges of an element differed by 0.01 e in the median, and by about 0.3 e at most, in perchlorates, where our DFT code's match a calculation with all the electrons."}, "notes": ["A Bader charge is not an oxidation state: in a salt it's usually smaller, and in an alloy it also counts how the atoms share the space.", "Our own script averages the atoms' charges, and gives any maximum of the density on a bond between two like atoms of a non-metal or metalloid to those atoms.", "Electrons between the atoms, as in an electride, count as an atom's unless the density has a maximum there.", "The values leave out spin–orbit coupling."], "caution": "The crystal's structure or ground state is in some doubt; see the notes after the results.", "structure": {"cell": {"a": 3.913, "c": 3.578}, "sites": [["Ti", "1a", 0, 0, 0], ["Ir", "2e", 0, 0.5, 0.5], ["Cu", "1c", 0.5, 0.5, 0]], "relaxed_in": "r²SCAN", "starting_structure": "a calculated one from the Alexandria database"}, "values": {"mean_charges_e": {"Ti": 1.6, "Ir": -0.86, "Cu": 0.11}, "mean_basin_volumes_Å3": {"Ti": 8.5, "Ir": 17.8, "Cu": 10.6}}, "ground_state": {"method": "r²SCAN", "program": "our DFT code", "energy_above_hull_meV_per_atom": 76, "magnetic_order": "ferromagnetic", "kind_of_order_is_decided_in_this_method": false}, "notes_on_the_results": {"notes": ["The remaining notes are on the crystal's structure and ground state.", "The magnetic order is undecided, since the lowest states are too close to rank with confidence. DFT often gives a metal weak moments that the real one lacks, so this one's may not be real."]}, "run_times": {"this_property": ["Our DFT code, r²SCAN single point with Bader charges (8 atoms, 1,872 k-points, spin-polarised): 49 s on 16 vCPUs (AMD EPYC)."]}}